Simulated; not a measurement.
{"property": "core-level binding energies and their shifts (XPS)", "surface": "bare Ta(110)", "species": "Hacac (acetylacetone (enol)), adsorbed whole. 1 of its O is bonded to 3 Ta of the surface; 2 of its C are each bonded to 2 Ta of the surface; 1 of its O is bonded to 1 Ta of the surface; 1 of its C is bonded to 1 Ta of the surface; 1 of its H is bonded to 1 Ta of the surface.", "structure_from": "r²SCAN+rVV10 in our DFT code relaxed it, after a search with a learned potential. It's the lowest structure found in which the adsorbate stays whole, and its reactions, which may lead lower, weren't searched for. In that functional it lies at -3.93 eV from the clean slab and the free adsorbate.", "series": ["Core levels after adsorption of Hacac on the close-packed faces of bare metals, changing the metal"], "slab": "The slab was cut from the bulk crystal, with 4 atomic layers. The lowest 2 are held at the bulk's places. Here its cell has 64 Ta, 5 C, 2 O and 8 H in all, on 1.23 nm², which makes 0.81 of the added species per nm².", "definition": "A binding energy is the energy that takes one electron out of that atom's core shell, with the other electrons relaxed and the nuclei held, as in the main line of an X-ray photoelectron spectrum (XPS). It counts from the Fermi level. For a shift from a gas, the clean face's work function is added. A shift is this line less the other, so that a positive one is a higher binding energy. Its initial-state part is the change in the depth of the shell's Kohn–Sham level without a hole, and its final-state part is the rest, which is negative where the hole is better screened. Satellites, multiplets and vibrations are left out.", "method": "Plane-wave PAW DFT in VASP 6.6.1, in r²SCAN, RPBE and PBEsol, all on that one structure, with a cutoff of 450 eV, real-space projectors, Gaussian smearing of 0.15 eV, a shifted 3×3 mesh, and the Coulomb kernel cut off across the vacuum. The PAW files are Ta_pv, C, O and H. Each energy is the difference of two self-consistent total energies, with and without the hole (ΔSCF). The hole is spherical and has no spin, and the rest of the core is frozen. The runs have no spin. The electron goes to the Fermi level. Our own classical correction, for a charge and its mirror image with the calculated dipole, takes out the repulsion of the hole's periodic images. Charges are Bader's, from critic2, and count the hole's own. They're only a rough guide to a shift, since a hole makes its atom's basin swell, and the border between two atoms of one element moves easily. So a species' gain of Bader electrons overstates what the hole draws from the slab, most of all where its atom is bonded to the surface. A bond here is a distance within about 0.4 Å of the sum of two covalent radii.", "scale": "The calculation gives only differences, so each functional is made to match one measured line of each element, which no shift depends on: O 1s at 539.9 eV in H2O gas (as given by Ozaki et al., 2016); C 1s at 290.84 eV in CH4 gas (as given by Wang and Chong, 2025); Ta 4f7/2 at 21.6 eV from the Fermi level in tantalum (as given by the X-Ray Data Booklet).", "known_errors": "Our lab check was on faces of metals, clean and with atoms or small molecules. r²SCAN missed 19 measured shifts of the substrate's own top atoms by 0.07 eV on average, or 20% of their mean size (RPBE by 0.06 eV and PBEsol by 0.06 eV), and by 0.1 at most, and had the right sign in 15 of the 15 of 0.2 eV or more. It missed 34 binding energies by 0.20 eV on average, or 0.05% (RPBE by 0.26 eV and PBEsol by 0.27 eV), and by 0.7 at most. In a change of those from one species or surface to another it missed by 0.29 eV, or 23% of the changes' mean size. That met our own marks. It had no case like this one, with such a species on this sort of substrate, so these values' errors may be larger. On the molecules by which we chose the PAW files, r²SCAN's shifts differed on average from those of all-electron PySCF, whose whole core relaxes, by 0.03 eV for O (2%; 8 molecules; 0.05 eV in the final-state part alone), 0.05 eV for C (1%; 10 molecules; 0.03 eV in the final-state part alone) and 0.19 eV for Ta (6%; 3 molecules; 0.07 eV in the final-state part alone). In tests on Al, Cu or Ru, a line moved by 0.02 eV on average and 0.07 at most with the holes twice as far apart, at the same coverage (6 holes, in PBEsol); by 0.01 eV on average and 0.02 at most with a finer k-mesh (6 holes, in PBEsol); by 0.04 eV on average and 0.14 at most with a cutoff of 600 eV and exact projectors (6 holes, in r²SCAN). At the top of a tall species the holes' distance moved one by 0.11 eV. No thicker slab of a metal was tested. No shift of a surface species from a free molecule was checked against measurements, and such a one also has the error of the face's vacuum level. The lines are for this coverage, and include the field of the species in the other cells. In three PBEsol tests outside metals, a quarter of the coverage moved a line by 0.14 to 0.37 eV, or 14 to 27% of the species' change to the vacuum level. A line also depends on its structure: bonds 0.02 Å shorter moved one molecule's Hf 4f by 0.22 eV.", "substrate": {"about": "Its own lines are of a hole in a supercell of 64 atoms of the bulk crystal, at the slab's calculated lattice. The scales' crystals have lattices of their own, so even a pure metal's line can differ a little from the one that sets its scale.", "binding_energy_eV": {"Ta 4f7/2": {"r²SCAN": 21.57, "RPBE": 21.57, "PBEsol": 21.57}}, "clean_face's_work_function_eV": {"r²SCAN": 4.89, "RPBE": 4.66, "PBEsol": 4.88}, "work_function_with_the_species_in_r²SCAN_eV": 3.86}, "lines": [{"line": "O 1s", "atom": "O1", "which_is": "O in Hacac, bonded to C, and to 3 Ta of the surface", "atoms_like_it_with_itself": 1, "bond_lengths_ang": {"C": [1.47], "surface Ta": [2.12, 2.24, 2.26]}, "height_over_the_clean_face's_outermost_heavy_atom_ang": 1.4, "binding_energy_eV": {"r²SCAN": 531.93, "RPBE": 531.97, "PBEsol": 532.17}, "shifts": [{"from": "free Hacac's O bonded to C", "eV": {"RPBE": -0.5, "PBEsol": -0.28}, "initial-state_part_in_r²SCAN_eV": 2.81, "final-state_part_in_r²SCAN_eV": -3.2}], "in_r²SCAN": {"bader_charge_without_and_with_the_hole_e": [-1.23, -0.78], "species'_gain_of_bader_electrons_with_the_hole": 0.61, "correction_for_the_hole's_images_already_included_eV": 0.0}}, {"line": "C 1s", "atom": "C2", "which_is": "C in Hacac, bonded to H and 2 C, and to 2 Ta of the surface", "atoms_like_it_with_itself": 1, "bond_lengths_ang": {"H": [1.13], "C": [1.47, 1.48], "surface Ta": [2.23, 2.39]}, "height_over_the_clean_face's_outermost_heavy_atom_ang": 1.9, "binding_energy_eV": {"r²SCAN": 284.22, "RPBE": 284.29, "PBEsol": 284.41}, "shifts": [{"from": "free Hacac's C bonded to H and 2 C", "eV": {"r²SCAN": -1.03, "RPBE": -1.11, "PBEsol": -0.95}, "initial-state_part_in_r²SCAN_eV": 2.02, "final-state_part_in_r²SCAN_eV": -3.05}], "in_r²SCAN": {"bader_charge_without_and_with_the_hole_e": [-0.45, -1.29], "species'_gain_of_bader_electrons_with_the_hole": 0.79, "correction_for_the_hole's_images_already_included_eV": 0.0}}, {"line": "O 1s", "atom": "O3", "which_is": "O in Hacac, bonded to H and C, and to Ta of the surface", "atoms_like_it_with_itself": 1, "bond_lengths_ang": {"H": [0.97], "C": [1.47], "surface Ta": [2.18]}, "height_over_the_clean_face's_outermost_heavy_atom_ang": 2.3, "binding_energy_eV": {"r²SCAN": 533.63, "RPBE": 533.57, "PBEsol": 533.67}, "shifts": [{"from": "free Hacac's O bonded to H and C", "eV": {"r²SCAN": -0.17, "RPBE": -0.34, "PBEsol": -0.17}, "initial-state_part_in_r²SCAN_eV": 2.34, "final-state_part_in_r²SCAN_eV": -2.51}], "in_r²SCAN": {"bader_charge_without_and_with_the_hole_e": [-1.21, -0.8], "species'_gain_of_bader_electrons_with_the_hole": 0.62, "correction_for_the_hole's_images_already_included_eV": 0.0}}, {"line": "C 1s", "atom": "C4", "which_is": "C in Hacac, bonded to O and 2 C, and to 2 Ta of the surface", "atoms_like_it_with_itself": 1, "bond_lengths_ang": {"O": [1.47], "C": [1.48, 1.51], "surface Ta": [2.3, 2.55]}, "height_over_the_clean_face's_outermost_heavy_atom_ang": 1.9, "binding_energy_eV": {"r²SCAN": 285.74, "RPBE": 285.76, "PBEsol": 285.93}, "shifts": [{"from": "free Hacac's C bonded to O and 2 C (the one at 292.87 eV in r²SCAN, 1.25, 1.43 and 1.50 Å from its heavy neighbours)", "eV": {"r²SCAN": -2.23, "RPBE": -2.2, "PBEsol": -2.03}, "initial-state_part_in_r²SCAN_eV": 0.93, "final-state_part_in_r²SCAN_eV": -3.16}], "in_r²SCAN": {"bader_charge_without_and_with_the_hole_e": [0.09, -0.7], "species'_gain_of_bader_electrons_with_the_hole": 0.74, "correction_for_the_hole's_images_already_included_eV": 0.0}}, {"line": "C 1s", "atom": "C5", "which_is": "C in Hacac, bonded to O and 2 C, and to Ta of the surface", "atoms_like_it_with_itself": 1, "bond_lengths_ang": {"O": [1.47], "C": [1.47, 1.5], "surface Ta": [2.3]}, "height_over_the_clean_face's_outermost_heavy_atom_ang": 2.2, "binding_energy_eV": {"r²SCAN": 285.52, "RPBE": 285.53, "PBEsol": 285.7}, "shifts": [{"from": "free Hacac's C bonded to O and 2 C (the one at 292.87 eV in r²SCAN, 1.31, 1.38 and 1.49 Å from its heavy neighbours)", "eV": {"r²SCAN": -2.46, "RPBE": -2.45, "PBEsol": -2.28}, "initial-state_part_in_r²SCAN_eV": 0.62, "final-state_part_in_r²SCAN_eV": -3.08}], "in_r²SCAN": {"bader_charge_without_and_with_the_hole_e": [0.15, -0.68], "species'_gain_of_bader_electrons_with_the_hole": 0.76, "correction_for_the_hole's_images_already_included_eV": -0.01}}, {"line": "C 1s", "atom": "C6", "which_is": "C in Hacac, bonded to 3 H and C", "atoms_like_it_with_itself": 2, "bond_lengths_ang": {"H": [1.09, 1.09, 1.1], "C": [1.5]}, "height_over_the_clean_face's_outermost_heavy_atom_ang": 3.4, "binding_energy_eV": {"r²SCAN": 284.97, "RPBE": 285.0, "PBEsol": 284.99}, "shifts": [{"from": "free Hacac's C bonded to 3 H and C (the one at 291.21 eV in r²SCAN, 1.49 Å from its heavy neighbour)", "eV": {"RPBE": -1.46, "PBEsol": -1.33}, "initial-state_part_in_r²SCAN_eV": 0.86, "final-state_part_in_r²SCAN_eV": -2.21}], "in_r²SCAN": {"bader_charge_without_and_with_the_hole_e": [-0.01, -1.13], "species'_gain_of_bader_electrons_with_the_hole": 0.58, "correction_for_the_hole's_images_already_included_eV": -0.06}}, {"line": "Ta 4f7/2", "atom": "Ta7", "which_is": "surface Ta bonded to 10 Ta, and to O and 2 C of the species", "atoms_like_it_with_itself": 1, "bond_lengths_ang": {"Ta": "2.86 to 3.37", "species O": [2.24], "species C": [2.3, 2.39]}, "height_over_the_clean_face's_outermost_heavy_atom_ang": 0.1, "binding_energy_eV": {"r²SCAN": 22.36, "RPBE": 22.31, "PBEsol": 22.3}, "shifts": [{"from": "the substrate's own line", "eV": {"r²SCAN": 0.79, "RPBE": 0.74, "PBEsol": 0.73}, "initial-state_part_in_r²SCAN_eV": 0.82, "final-state_part_in_r²SCAN_eV": -0.03}], "in_r²SCAN": {"bader_charge_without_and_with_the_hole_e": [0.58, -0.14], "correction_for_the_hole's_images_already_included_eV": 0.0}}, {"line": "Ta 4f7/2", "atom": "Ta8", "which_is": "surface Ta bonded to H and 10 Ta, and to 2 C of the species", "atoms_like_it_with_itself": 1, "bond_lengths_ang": {"H": [2.22], "Ta": "2.82 to 3.51", "species C": [2.23, 2.55]}, "height_over_the_clean_face's_outermost_heavy_atom_ang": 0.1, "binding_energy_eV": {"r²SCAN": 22.18, "RPBE": 22.14, "PBEsol": 22.13}, "shifts": [{"from": "the substrate's own line", "eV": {"r²SCAN": 0.61, "RPBE": 0.57, "PBEsol": 0.56}, "initial-state_part_in_r²SCAN_eV": 0.65, "final-state_part_in_r²SCAN_eV": -0.04}], "in_r²SCAN": {"bader_charge_without_and_with_the_hole_e": [0.31, -0.42], "correction_for_the_hole's_images_already_included_eV": 0.0}}, {"line": "Ta 4f7/2", "atom": "Ta9", "which_is": "surface Ta bonded to 10 Ta, and to O and C of the species", "atoms_like_it_with_itself": 1, "bond_lengths_ang": {"Ta": "2.82 to 3.37", "species O": [2.26], "species C": [2.3]}, "height_over_the_clean_face's_outermost_heavy_atom_ang": 0.1, "binding_energy_eV": {"r²SCAN": 22.23, "RPBE": 22.19, "PBEsol": 22.19}, "shifts": [{"from": "the substrate's own line", "eV": {"r²SCAN": 0.66, "RPBE": 0.63, "PBEsol": 0.63}, "initial-state_part_in_r²SCAN_eV": 0.71, "final-state_part_in_r²SCAN_eV": -0.05}], "in_r²SCAN": {"bader_charge_without_and_with_the_hole_e": [0.35, -0.36], "correction_for_the_hole's_images_already_included_eV": 0.0}}, {"line": "Ta 4f7/2", "atom": "Ta10", "which_is": "surface Ta bonded to 10 Ta, and to O of the species", "atoms_like_it_with_itself": 2, "bond_lengths_ang": {"Ta": "2.76 to 3.51", "species O": [2.18]}, "height_over_the_clean_face's_outermost_heavy_atom_ang": 0.2, "binding_energy_eV": {"r²SCAN": 22.28, "RPBE": 22.24, "PBEsol": 22.24}, "shifts": [{"from": "the substrate's own line", "eV": {"r²SCAN": 0.71, "RPBE": 0.67, "PBEsol": 0.68}, "initial-state_part_in_r²SCAN_eV": 0.82, "final-state_part_in_r²SCAN_eV": -0.11}], "in_r²SCAN": {"bader_charge_without_and_with_the_hole_e": [0.23, -0.46], "correction_for_the_hole's_images_already_included_eV": 0.0}}], "agreement_of_the_functionals": {"shifts_whose_sign_they_agree_on": 10, "shifts_whose_sign_they_disagree_on": 0, "their_mean_span": "0.12 eV, or 12% of the shifts' mean size"}, "clean_face's_top_atoms'_binding_energies_in_r²SCAN_eV": ["Ta bonded to 10 Ta, 0.0 Å deep: 21.91", "Ta bonded to 14 Ta, 2.2 Å deep: 21.58"], "structure": {"about": "In Å, with z along the outward normal. The atoms with lines are numbered, and the rest of the species and the slab's nearest atoms follow.", "cell_ang": [[11.41, 0.0, 0.0], [-3.803, 10.757, 0.0], [0.0, 0.0, 22.0]], "atoms": ["O1 0.00 0.00 0.00", "C2 1.29 -1.89 0.51", "O3 0.48 -4.10 0.90", "C4 1.31 -0.42 0.52", "C5 0.10 -2.69 0.85", "C6 -0.77 -2.35 2.03", "Ta7 -0.34 -1.83 -1.24", "Ta8 2.59 -1.69 -1.29", "Ta9 1.58 0.94 -1.32", "Ta10 0.59 -4.57 -1.22", "C 1.68 0.34 1.77", "H 0.95 0.14 2.57", "H 1.71 1.42 1.60", "H 2.67 0.02 2.10", "H 2.27 -2.37 0.79", "H -0.22 -2.49 2.98", "H -1.09 -1.31 1.97", "H -1.65 -2.98 2.04", "H 1.18 -4.27 1.55", "Ta -1.36 0.95 -1.32", "Ta 1.54 -7.15 -1.37", "Ta 3.48 -0.42 -3.65", "Ta 2.52 2.24 -3.65", "Ta 5.41 -1.84 -1.35", "Ta 0.63 -0.45 -3.60", "Ta -1.27 -3.14 -3.61", "Ta -2.26 -4.46 -1.42", "Ta 0.59 3.63 -1.39", "Ta -0.34 -5.83 -3.63", "Ta 1.57 -3.12 -3.56", "Ta 4.46 0.88 -1.39", "Ta -3.24 -1.73 -1.40", "Ta 3.52 -4.50 -1.40", "Ta 3.45 3.55 -1.40", "Ta -1.31 -7.15 -1.39", "Ta -0.35 2.25 -3.60", "Ta 4.42 -3.13 -3.61", "Ta 2.51 -5.81 -3.62", "Ta -2.24 -0.45 -3.60"]}, "run_times": ["the ground state of a slab in VASP, in PBEsol and then RPBE and then r²SCAN (79 atoms): 2,941 s on 16 vCPUs (AMD EPYC).", "a core hole of a slab in VASP, in PBEsol and then RPBE and then r²SCAN, 10 runs (79 atoms): 2,199 to 3,480 s each on 16 vCPUs (AMD EPYC, Intel Xeon)."]}